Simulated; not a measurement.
{"formula": "NiRh4", "space_group": "Immm", "property": "relaxed structure and formation energy", "method": {"name": "r²SCAN", "program": "dft", "known_error": "On magnetic metals in our tests, it missed measured formation enthalpies by 0.08 eV per atom and volumes by 2% on average. Its competing phases and elements may have used any of our builds. Put on one zero, their energies agreed within 0.13 meV per atom in nine of ten, but about one magnetic run in fifty ended in another state."}, "notes": ["A learned potential took the relaxation's first steps, and DFT finished it. No distortion of lower symmetry was looked for, except any that an order of spins or orbitals brings, so the crystal may be unstable against one.", "The hull is built from a list of measured and predicted phases of these elements, in the same method. Most of those were relaxed by a learned potential and then loosely by DFT, which in a few left the potential's cell as it was.", "In our tests the cohesive energies of 22 transition metals missed by 0.4 eV per atom on average, and a compound carries its elements' errors in proportion.", "The states at the Fermi level are averaged over about 0.1 eV.", "A label such as Rh1 counts that element's sites, in the structure's order.", "The formation energy is relative to ferromagnetic fcc Ni and fcc Rh.", "r²SCAN can give a metal moments that are too large, or that the real one lacks, and can choose the wrong order."], "values": {"formation_energy_eV_per_atom": 0.03, "energy_above_hull_meV_per_atom": 30, "cohesive_energy_eV_per_atom": 5.25, "band_gap_eV": 0.0, "states_at_fermi_level_per_eV_per_atom": 1.33, "unenhanced_sommerfeld_coefficient_mJ_per_K2_per_mol_of_atoms": 3.14, "density_g_per_cm3": 11.81, "volume_Å3_per_atom": 13.23, "magnetic_order": "ferromagnetic", "kind_of_order_is_decided_in_this_method": true, "net_moment_μB_per_formula_unit": 1.9, "dimensions_of_bonding": 3, "is_polar": false, "nearest_neighbours_Å": {"Rh–Rh": 2.56, "Ni–Rh": 2.62}, "neighbours": {"Ni": "10 Rh (2 at 2.62 and 8 at 2.63 Å) and 2 Ni at 2.67 Å [cuboctahedron]", "Rh1": "1 Ni at 2.62 Å and 11 Rh at 2.66 to 2.72 Å [cuboctahedron]", "Rh2": "8 Rh at 2.56 to 2.72 Å and 4 Ni at 2.63 Å [cuboctahedron]"}, "lowest_mixture_of_other_formulas": [{"formula": "Rh", "share_of_atoms": 0.75}, {"formula": "Ni4Rh", "space_group": "I4/m", "share_of_atoms": 0.25, "formation_energy_eV_per_atom": -0.002, "structure_is_from": "Alexandria"}], "energy_above_that_mixture_meV_per_atom": 30}, "structure": {"cell": {"a": 2.67, "b": 3.741, "c": 13.24}, "sites": [["Ni", "2a", 0, 0, 0], ["Rh", "4i", 0, 0, 0.1977], ["Rh", "4i", 0, 0, 0.4032]], "relaxed_in": "r²SCAN", "before_relaxation": {"source": "a calculated one from the Alexandria database", "space_group": "Immm", "cell": {"a": 2.708, "b": 3.769, "c": 13.385}, "sites": [["Ni", "2a", 0, 0, 0], ["Rh", "4i", 0, 0, 0.1984], ["Rh", "4i", 0, 0, 0.4035]]}}, "notes_on_the_results": {"notes": ["Another structure of this formula, one from Alexandria in space group I4/m, lies 5 meV per atom below the crystal. That structure has a formation energy of 0.025 eV per atom and 13.2 Å³ per atom, and is listed with 5 atoms in its primitive cell. On its own mesh of k-points, that structure's gap is zero in r²SCAN."]}, "run_times": {"relaxation_and_ground_state": ["The learned potential PET-OMat, first guess at the structure, which DFT may not use (5 atoms): 8 s on 4 vCPUs (AMD EPYC).", "r²SCAN single point, 10 runs: from 10 s (5 atoms, 675 k-points, light settings) to 37 s (5 atoms, 1,280 k-points, spin-polarised) on 4 vCPUs (Intel Xeon), summing to 4.1 min.", "r²SCAN single point, 9 runs (spin-polarised): from 13 s (10 atoms, 480 k-points, light settings) to 68 s (20 atoms, 240 k-points, light settings) on 16 vCPUs (Intel Xeon), summing to 4.0 min.", "r²SCAN relaxation, 2 runs (spin-polarised): 15 s (5 atoms, 560 k-points, 4 steps) and 19 s (10 atoms, 280 k-points, 5 steps) on 16 vCPUs (Intel Xeon).", "r²SCAN single point with band energies (5 atoms, 1,280 k-points, bands at 535 k-points, spin-polarised): 27 s on 16 vCPUs (Intel Xeon).", "Together these used 98 vCPU-minutes."]}}